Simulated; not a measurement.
{"formula": "Ti2FeCo", "space_group": "P4/mmm", "property": "relaxed structure and formation energy", "method": {"name": "r²SCAN", "program": "dft", "known_error": "On magnetic metals in our tests, it missed measured formation enthalpies by 0.08 eV per atom and volumes by 2% on average. Its competing phases and elements may have used any of our builds. Put on one zero, their energies agreed within 0.13 meV per atom in nine of ten, but about one magnetic run in fifty ended in another state."}, "notes": ["A learned potential took the relaxation's first steps, and DFT finished it. No distortion of lower symmetry was looked for, except any that an order of spins or orbitals brings, so the crystal may be unstable against one.", "The hull is built from a list of measured and predicted phases of these elements, in the same method. Most of those were relaxed by a learned potential and then loosely by DFT, which in a few left the potential's cell as it was.", "In our tests the cohesive energies of 22 transition metals missed by 0.4 eV per atom on average, and a compound carries its elements' errors in proportion.", "The states at the Fermi level are averaged over about 0.1 eV.", "The formation energy is relative to ω-Ti (lower in r²SCAN than its usual form), ferromagnetic bcc Fe and ferromagnetic fcc Co (lower in r²SCAN than its usual form).", "r²SCAN puts the magnetic metals Cr, Fe and Co too low in energy beside many of their compounds, so one that has been made can seem unstable, most of all where that element is among its competing phases. In our tests, the formation energies of CoSb, Co₂P, Zr₂Co, HfCo₂, FeGe, FeSi and Cr₃Si lay about 0.1 to 0.2 eV per atom above measured ones, but those of Pt's alloys with Cr or Fe (CrPt₃, FePt, FePt₃ and Fe₃Pt) lay about as far below.", "r²SCAN can give a metal moments that are too large, or that the real one lacks, and can choose the wrong order."], "caution": "Some of these results are doubtful; see the notes after them.", "values": {"formation_energy_eV_per_atom": -0.321, "energy_above_hull_meV_per_atom": 2, "cohesive_energy_eV_per_atom": 5.01, "band_gap_eV": 0.0, "states_at_fermi_level_per_eV_per_atom": 0.44, "unenhanced_sommerfeld_coefficient_mJ_per_K2_per_mol_of_atoms": 1.03, "density_g_per_cm3": 6.59, "volume_Å3_per_atom": 13.27, "magnetic_order": "ferrimagnetic", "kind_of_order_is_decided_in_this_method": true, "net_moment_μB_per_formula_unit": 1.01, "dimensions_of_bonding": 3, "is_polar": false, "nearest_neighbours_Å": {"Ti–Co": 2.58, "Ti–Fe": 2.58}, "neighbours": {"Ti": "4 Fe at 2.58 Å, 4 Co at 2.58 Å and 6 Ti at 2.98 Å", "Fe": "8 Ti at 2.58 Å, 2 Fe at 2.98 Å and 4 Co at 2.98 Å", "Co": "8 Ti at 2.58 Å, 2 Co at 2.98 Å and 4 Fe at 2.98 Å"}, "lowest_mixture_of_other_formulas": [{"formula": "Ti3FeCo2", "space_group": "P-3m1", "share_of_atoms": 0.75, "formation_energy_eV_per_atom": -0.355, "structure_is_from": "Alexandria"}, {"formula": "TiFe", "space_group": "Pm-3m", "share_of_atoms": 0.25, "formation_energy_eV_per_atom": -0.228, "structure_is_from": "the Materials Project"}], "energy_above_that_mixture_meV_per_atom": 2}, "structure": {"cell": {"a": 4.221, "c": 2.98}, "sites": [["Ti", "2e", 0, 0.5, 0.5], ["Fe", "1a", 0, 0, 0], ["Co", "1c", 0.5, 0.5, 0]], "relaxed_in": "r²SCAN", "before_relaxation": {"source": "a calculated one from the Alexandria database", "space_group": "P4/mmm", "cell": {"a": 4.2, "c": 2.96}, "sites": [["Ti", "2e", 0, 0.5, 0.5], ["Fe", "1a", 0, 0, 0], ["Co", "1c", 0.5, 0.5, 0]]}}, "notes_on_the_results": {"notes": ["Another structure of this formula, one from the Materials Project in space group Fm-3m, lies 3 meV per atom below the crystal, which counts as a tie, and has nearly the same volume."]}, "run_times": {"relaxation_and_ground_state": ["The learned potential PET-OMat, first guess at the structure, which DFT may not use (4 atoms): 9 s on 4 vCPUs (Intel Xeon).", "r²SCAN single point, 3 runs (4 atoms, spin-polarised): from 11 s (160 k-points) to 21 s (512 k-points, light settings) on 4 vCPUs (Intel Xeon), summing to 52 s.", "r²SCAN relaxation (4 atoms, 700 k-points, spin-polarised, 6 steps): 19 s on 4 vCPUs (Intel Xeon).", "r²SCAN relaxation, 2 runs (spin-polarised, 5 steps): 16 s (4 atoms, 3,872 k-points) and 21 s (8 atoms, 350 k-points) on 16 vCPUs (Intel Xeon).", "r²SCAN single point, 19 runs (light settings): from 4 s (4 atoms, 588 k-points) to 22 s (8 atoms, 288 k-points, spin-polarised) on 4 vCPUs (Intel Xeon), summing to 3.1 min.", "r²SCAN single point (8 atoms, 792 k-points, spin-polarised): 29 s on 16 vCPUs (Intel Xeon).", "r²SCAN single point with band energies (4 atoms, 3,872 k-points, bands at 354 k-points, spin-polarised): 17 s on 16 vCPUs (Intel Xeon).", "Together these used 40 vCPU-minutes."]}}